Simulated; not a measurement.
{"formula": "Rh3B", "space_group": "Cmcm", "property": "plasma frequency and Fermi velocity", "method": {"name": "r²SCAN", "program": "The DFT code and BoltzTraP2 26.3.1", "known_error": "In our tests on 28 metals, its plasma frequencies missed the measured ones by 13% in the median and were mostly too high, most of all in the magnets Fe and FeSn, at 1.7 and 2.6 times the measured."}, "notes": ["BoltzTraP2 interpolated the bands from 918 irreducible k-points. The sums over the Fermi surface are at 300 K, without spin–orbit coupling. The plasma frequency is Drude's, unscreened. All electrons are taken to have one mean free path λ, which isn't calculated. Correlations that make electrons heavier are left out.", "These are the figures of the magnetic order that is given, and can change much with that order."], "caution": "The crystal's structure or ground state is in some doubt; see the notes after the results.", "values": {"plasma_frequency_eV": 4.8, "rms_fermi_velocity_1e5_m_per_s": 3.39, "resistivity_times_mean_free_path_1e-16_ohm_m2": 7.92, "lowest_plasma_frequency_eV": 3.82, "highest_plasma_frequency_eV": 6.2, "resistivity_times_mean_free_path_along_best_axis_1e-16_ohm_m2": 5.16, "resistivity_times_mean_free_path_along_worst_axis_1e-16_ohm_m2": 11.3, "spin_polarisation_of_current_percent": -8}, "structure": {"cell": {"a": 2.787, "b": 8.974, "c": 7.667}, "sites": [["Rh", "4c", 0, 0.0896, 0.25], ["Rh", "8f", 0, 0.3662, 0.072], ["B", "4c", 0, 0.7711, 0.25]], "relaxed_in": "r²SCAN", "starting_structure": "a calculated one, made by putting other elements into a structure from the Materials Project or the Crystallography Open Database and relaxing it with the learned potential PET-OMat"}, "ground_state": {"method": "r²SCAN", "program": "dft", "energy_above_hull_meV_per_atom": 21, "magnetic_order": "ferromagnetic"}, "notes_on_the_results": {"notes": ["The plasma frequency is 6.20 eV along a, 4.02 along b and 3.82 along c, with a root mean square of 4.80.", "The resistivity times λ is 5.16 × 10⁻¹⁶ Ω m² along a, 10.4 along b and 11.3 along c, with a harmonic mean of 7.92.", "The mean plasma frequency is 3.26 eV for the majority spin and 3.52 eV for the minority spin, which add in squares. In these sums the two spins have 0.48 and 0.44 states per eV and atom, with root-mean-square velocities of 3.18 and 3.61 × 10⁵ m/s. With one relaxation time, the current's spin polarisation is 8%, in favour of the minority spin.", "The remaining notes are on the crystal's structure and ground state.", "DFT often gives a metal weak moments that the real one lacks, so this one's may not be real.", "The ground state leaves out spin–orbit coupling, which is strong on Rh, and can change or remove the moments, and with them the order and any gap."]}, "run_times": {"this_property": ["r²SCAN single point with band energies, 6 runs (8 atoms, 960 k-points, spin-polarised): from 17 s (bands at 144 k-points) to 30 s (bands at 459 k-points) on 16 vCPUs, summing to 2.2 min.", "BoltzTraP2, band interpolation and Boltzmann transport, 3 runs (8 atoms, 22 bands): from 9 s (144 irreducible k-points) to 14 s (918 irreducible k-points) on 4 vCPUs (AMD EPYC), summing to 35 s.", "Together these used 37 vCPU-minutes."]}}